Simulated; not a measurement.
{"formula": "La3ScSb2", "space_group": "Immm", "property": "magnetic ground state among collinear orders", "method": {"name": "r²SCAN+rVV10", "program": "dft", "known_error": "On metals with no moment on V to Ni or in an f shell in our tests, it told rightly whether a magnet has a net moment or is an antiferromagnet in 4 of 7, gave moments to 7 of 18 that have no magnetic order, and made weak magnets' moments several times too large. Its competing phases and elements may have used any of our builds. Put on one zero, their energies agreed within 0.13 meV per atom in nine of ten, but about one magnetic run in fifty ended in another state."}, "notes": ["The moments are spins alone, and a site's is that within a sphere whose radius is about 0.4 of its atom's shortest bond.", "A label such as La1 counts that element's sites, in the structure's order.", "The values with spin–orbit coupling rest on a further run, with no atom moved and the spins started along c. All the others leave it out.", "r²SCAN+rVV10 can give a metal moments that are too large, or that the real one lacks, and can choose the wrong order."], "caution": "Some of these results are doubtful; see the notes after them.", "values": {"magnetic_order": "ferromagnetic", "kind_of_order_is_decided_in_this_method": true, "net_moment_μB_per_formula_unit": 3.01, "magnetisation_T": 0.19, "site_moments_μB": {"La1": 0.39, "La2": 0.26, "Sc": 0.68, "Sb": -0.04}, "spin_polarisation_at_fermi_level_percent": -9, "with_spin_orbit": {"sizes_of_spin_moments_μB": {"La": {"from": 0.27, "to": 0.4}, "Sc": 0.69}, "net_spin_moment_μB_per_formula_unit": 3.07}, "without_it_on_the_same_k_points": {"sizes_of_spin_moments_μB": {"La": {"from": 0.27, "to": 0.4}, "Sc": 0.69}, "net_spin_moment_μB_per_formula_unit": 3.07}, "list_of_orders": [{"order": "parallel spins", "energy_meV_per_magnetic_atom": 0}, {"order": "another order (0.3 μB on only 1/3 of the La)", "energy_meV_per_magnetic_atom": 7.4}, {"order": "spins opposed in all of the Sc–Sc pairs at 4.42 Å and all at 4.78 Å (no moment on La)", "energy_meV_per_magnetic_atom": 28}, {"order": "spins opposed in none of the Sc–Sc pairs at 4.42 Å and all at 4.78 Å (0.1 μB on La)", "energy_meV_per_magnetic_atom": 39}]}, "structure": {"cell": {"a": 4.424, "b": 4.783, "c": 17.477}, "sites": [["La", "2a", 0, 0, 0], ["La", "4j", 0.5, 0, 0.1775], ["Sc", "2c", 0.5, 0.5, 0], ["Sb", "4j", 0.5, 0, 0.3694]], "relaxed_in": "r²SCAN+rVV10", "starting_structure": "a calculated one from the Alexandria database"}, "ground_state": {"method": "r²SCAN+rVV10", "program": "dft", "energy_above_hull_meV_per_atom": 53}, "notes_on_the_results": {"notes": ["By their coarse meshes of k-points, the list's energies can be several meV off.", "The polarisation is averaged over about 0.1 eV, and is negative since it favours the minority spin.", "This is the lowest state found from 15 collinear starts. The list's distances and energies, per magnetic atom, are from rougher runs with fewer k-points, on the structure relaxed from parallel spins. With the two compared states relaxed and with the full k-points, the best other state lies 4.8 meV per magnetic atom higher. The list leaves out the state without moments, which lies at +45. The atoms that count as magnetic here are 1/3 of the La and all of the Sc."]}}